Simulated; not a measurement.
{"formula": "HgZnS2", "space_group": "P-4m2", "property": "point defect", "of": {"defect": "S on Zn's site"}, "method": {"name": "DD-RSH-CAM supercell at one k-point, with the atoms held where r²SCAN left them after a search in PBEsol, and corrected for its size", "program": "VASP 6.6.1, with our DFT code for the band gap and the permittivities, and pydefect 0.10.1 for the correction"}, "notes": ["Charges from +4 to −2 were calculated, in a supercell of 48 atoms whose images lie 10.6 Å apart. There, at one mean-value k-point, away from Γ, VASP relaxed 27 defect structures with PBEsol, and then, with r²SCAN, the best at each charge that the defect held. A relaxation stops, often at its first step in the second functional, once it is predicted to gain under 4 meV more in the first or 8 meV in the second, and that gain is counted. One that runs out of steps may have up to 50 meV left. The size correction (after Kumagai and Oba) uses a static permittivity of 11.9 to 17.4 by axis.", "VASP then ran DD-RSH-CAM on six of the defect's structures and on the perfect cell, with the atoms held. Those are the states that were stable in r²SCAN or might become so, and the hybrid hasn't tested any other charge. The valence-band top is the perfect cell's highest level, moved by r²SCAN's step from its k-point to the true top, and the gap of 1.9 eV is DD-RSH-CAM's by our DFT code. These values leave out spin–orbit coupling, which narrows the ground state's gap by 0.02 eV. DD-RSH-CAM's share of exact exchange falls from 100% at short range to 14% at long range, which is the inverse of the crystal's electronic permittivity, and is half way between at 0.4 Å.", "Only the nearest neighbours are listed, so longer bonds may be left out."], "caution": "Some of these results are doubtful; see the notes after them.", "structure": {"cell": {"a": 3.963, "c": 5.744}, "sites": [["Hg", "1a", 0, 0, 0], ["Zn", "1c", 0.5, 0.5, 0.5], ["S", "2g", 0, 0.5, 0.28]], "relaxed_in": "r²SCAN", "starting_structure": "a calculated one from the Open Quantum Materials Database"}, "values": {"host_band_gap_eV": 1.91, "stable_charges": [2, 1, 0, -2], "further_charges_may_be_stable": true, "transition_levels": [{"charges": "+2/+1", "above_valence_band_eV": 0.26, "below_conduction_band_eV": 1.66}, {"charges": "+1/0", "above_valence_band_eV": 0.88, "below_conduction_band_eV": 1.03}, {"charges": "0/-2", "above_valence_band_eV": 1.8, "below_conduction_band_eV": 0.12}]}, "ground_state": {"method": "r²SCAN", "program": "our DFT code", "energy_above_hull_meV_per_atom": 34, "magnetic_order": "none"}, "notes_on_the_results": {"notes": ["As the Fermi level rises through the gap, the defect's charge goes from +2 to +1, then 0, then −2. (+2/+1) lies 0.26 eV above the valence-band top and 1.66 eV below the conduction-band bottom. (+1/0) lies 0.88 eV above the valence-band top and 1.03 eV below the conduction-band bottom. (0/−2) lies 1.80 eV above the valence-band top and 0.12 eV below the conduction-band bottom. It takes more than one electron at once, but there the charge −1 lies 0.03 eV higher, so near that a negative U isn't shown.", "Counting from the valence-band top, the study from r²SCAN's energies, in HSE06's gap of 1.5 eV, has (+2/+1) at 0.16 eV; (+1/0) at 0.64 eV; (0/−1) at 1.43 eV; (−1/−2) at 1.45 eV. That puts (+2/+1) 1.37 eV, (+1/0) 0.90 eV, (0/−1) 0.11 eV and (−1/−2) 0.09 eV below HSE06's conduction-band bottom.", "At a charge of +2, it has 2 S at 2.03 Å, where Zn had 4 S at 2.35 Å (of which 2 S are now 2.68 to 2.86 Å away), and lies 0.4 Å off the site. At a charge of +1, with one unpaired electron and 61% of the atoms' spin on two S, it has 2 S at 2.06 Å, where Zn had 4 S at 2.35 Å (of which 2 S are now 2.92 to 2.95 Å away), and lies 0.6 Å off the site. At a charge of 0, it has 2 S at 2.10 to 2.20 Å, where Zn had 4 S at 2.35 Å (of which 2 S are now 2.77 to 3.25 Å away), and lies 0.9 Å off the site. At a charge of −2, it has 1 S at 2.13 Å and 1 Hg at 2.54 Å, where Zn had 4 S at 2.35 Å (of which 3 S are now 3.04 to 3.51 Å away), and lies 1.9 Å off the site, and one S atom has moved 1.4 Å away from the defect's site.", "At a charge of +3, DD-RSH-CAM leaves a force of 1.0 eV/Å, net of any in the perfect cell, on an atom of a localised state that misses being stable by 0.15 eV, so that state might gain up to some tenths of an eV by relaxing.", "That near the valence-band top, and at so high a charge, (+2/+1) may not lie in the gap at all, given the error of the correction for the cell's size. That near the conduction-band bottom, and at so high a charge, (0/−2) may not lie in the gap at all, given the error of the correction for the cell's size.", "The remaining notes are on the crystal's structure and ground state.", "Learned potentials relaxed some other structures of this formula and put them higher, and DFT didn't calculate them, so one may still be lower.", "Without spin–orbit coupling, a narrow gap in r²SCAN of a compound of Sb, Te, Hg or Tl can be too wide as well as too narrow."], "on_the_method": {"known_error": "This sort of defect wasn't checked systematically, but donors' levels deeper than 0.1 eV were 0.4 eV from measured ones on average, and anion vacancies' 0.2 eV."}}, "run_times": {"this_property": ["Our DFT code, r²SCAN DFPT permittivity and Born charges with their ground state (4 atoms, 256 k-points, 864-point k-mesh for the density and further k-points of its own for the field's response): 61 s on 4 vCPUs (AMD EPYC).", "Our DFT code, RPA@r²SCAN dielectric matrix at one q-point with its ground state (4 atoms, 4 k-points, 810 empty bands, 150 eV screening cutoff): 9 s on 4 vCPUs (AMD EPYC).", "Our DFT code, DD-RSH-CAM single point (4 atoms, 245 k-points): 29 s on 16 vCPUs (AMD EPYC).", "Our DFT code, DD-RSH-CAM's screened stand-in single point with band energies (4 atoms, 245 k-points, bands at 2 k-points): 43 s on 16 vCPUs (AMD EPYC).", "Our DFT code, r²SCAN single point (4 atoms, 96 k-points): 6 s on 4 vCPUs (AMD EPYC).", "Our DFT code, HSE06 single point with band energies (4 atoms, 245 k-points, bands at 2 k-points): 23 s on 16 vCPUs (AMD EPYC).", "Our DFT code, r²SCAN single point with band energies (4 atoms, 216 k-points, bands at 4 k-points): 6 s on 4 vCPUs (AMD EPYC).", "Our DFT code, r²SCAN DFPT Γ-point phonons, permittivity and Born charges with their ground state (4 atoms, 256 k-points, 864-point k-mesh for the density and further k-points of its own for the field's response): 69 s on 4 vCPUs (AMD EPYC).", "pydefect, finite-size charge corrections, 33 runs: 2 to 3 s each on 4 vCPUs, summing to 71 s.", "Its runs, timed or not, include those on the perfect crystal, and the semilocal search for the defect's structures."]}}